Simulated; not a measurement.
{"formula": "Cs2Cu2AuBr6", "space_group": "C2/m", "property": "electric field gradients and quadrupole couplings", "method": {"name": "r²SCAN+rVV10", "program": "dft", "known_error": "These runs use's own PAW data, which differ from the ground state's."}, "notes": ["The gradients are for atoms at rest. Vzz is the tensor's principal value of largest size. A coupling is the size of eQVzz/h, for the isotope's tabulated quadrupole moment Q (Stone, IAEA, INDC(NDS)-0833, 2021). A site's number counts its element's sites in the structure's order.", "Spin–orbit coupling is left out, which can move the gradients at and beside Au. In our tests it moved some heavy elements' by next to nothing, and Bi's in Bi₂Se₃ by over half.", "The remaining notes are on the crystal's structure and ground state.", "r²SCAN binds monovalent Cu in halides too weakly against divalent Cu and the metal, by 0.3 to 0.5 eV for each Cu atom in our tests against measurement. So it makes the real CuCl, CuBr and CuI unstable, and halides with less Cu too stable."], "structure": {"cell": {"a": 14.069, "b": 7.344, "c": 7.311, "beta": 114.79}, "sites": [["Cs", "4i", 0.2247, 0, 0.7134], ["Cu", "4i", 0.4369, 0, 0.3086], ["Au", "2a", 0, 0, 0], ["Br", "4i", 0.2593, 0, 0.2303], ["Br", "8j", 0.0339, 0.2487, 0.2757]], "relaxed_in": "r²SCAN+rVV10", "starting_structure": "a calculated one from the Alexandria database"}, "values": {"sites": {"Cs": {"Vzz_1e21_V_per_m2": 2.67, "asymmetry": 0.01, "isotope": "133Cs", "quadrupole_coupling_size_MHz": 0.222, "highest_NQR_line_MHz": 0.048}, "Cu": {"Vzz_1e21_V_per_m2": 6.24, "asymmetry": 0.57, "isotope": "63Cu", "quadrupole_coupling_size_MHz": 33.2, "highest_NQR_line_MHz": 17.5}, "Au": {"Vzz_1e21_V_per_m2": 12.7, "asymmetry": 0.06, "Vzz_axis": "at 83° to its shortest bond (to Br)", "isotope": "197Au", "quadrupole_coupling_size_MHz": 168, "highest_NQR_line_MHz": 84.3}, "Br1": {"Vzz_1e21_V_per_m2": 19.0, "asymmetry": 0.05, "isotope": "79Br", "quadrupole_coupling_size_MHz": 141, "highest_NQR_line_MHz": 70.8}, "Br2": {"Vzz_1e21_V_per_m2": 39.4, "asymmetry": 0.39, "isotope": "79Br", "quadrupole_coupling_size_MHz": 294, "highest_NQR_line_MHz": 151}}}, "ground_state": {"method": "r²SCAN+rVV10", "program": "dft", "energy_above_hull_meV_per_atom": 85, "magnetic_order": "none"}, "notes_on_the_results": {"notes": ["By Löwdin's projections in the DFT code, Au's d orbitals hold 9.65 electrons, and dxy + dx²−y² − (dxz + dyz)/2 − dz² is −0.21, with z along the axis of Vzz. These counts move charge from anions to cations, so they compare only between sites with like neighbours, and to about 0.03 electron. A positive imbalance makes Vzz more positive, but uneven p orbitals, which aren't counted, often outweigh it.", "The gradient at Au is less sure than the known error says. Those of linear gold(I) were 11 to 38% too small, and those of square-planar gold(III) up to 1.9 mm/s off, most of all where the measured one is near zero.", "At Cs, Cu, Br1 and Br2, a coarser mesh of k-points may change the gradient by up to a quarter, or by 0.04 × 10²¹ V/m² where it is small.", "The remaining notes are on the crystal's structure and ground state.", "The ground state's Fermi level lies about 0.6 eV below a gap of about 0.3 eV, with 1 hole between them for every 11 atoms."]}, "run_times": {"this_property": ["r²SCAN+rVV10 single point with electric field gradients (11 atoms, 576 k-points): 2.1 min on 4 vCPUs (Intel Xeon).", "r²SCAN+rVV10 single point with electric field gradients on a coarser k-mesh as a check (11 atoms, 280 k-points): 64 s on 4 vCPUs (Intel Xeon).", "r²SCAN+rVV10 single point (11 atoms, 280 k-points): 37 s on 16 vCPUs (Intel Xeon).", "Together these used 22 vCPU-minutes."]}}